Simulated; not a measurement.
{"title": "On CaF₂(111), one Ca atom takes 1 PMe₃", "sort": "ligand addition", "process": "A model of a step in thermal atomic layer etching. Materials and reagents are varied systematically, so this pair needn't be a known or workable etch.", "surface": "CaF₂(111). The reacting atom is one of the top Ca atoms, chosen for its low coordination. It starts with 7 F as neighbours, of which no F is terminal.", "notation": "Each energy is that of its equation's right side less the left, so it's negative where energy is released. What isn't in square brackets is a gas. PMe₃ is trimethylphosphine.", "series": [{"series": "On fluorides and fluorinated surfaces, a metal atom takes 1 PMe₃", "what_changes": "the surface", "here": "CaF₂(111)"}, {"series": "On the (111) face of a fluorite difluoride, a metal atom takes 1 PMe₃", "what_changes": "the compound", "here": "CaF₂"}, {"series": "On CaF₂(111), one Ca atom takes 1 of a neutral base", "what_changes": "the ligand", "here": "PMe₃"}, {"series": "On CaF₂(111), one Ca atom takes one PMe₃ after another", "what_changes": "their number", "here": 1}], "method": {"slab": "The slab was cut from the crystal, at r²SCAN+rVV10's lattice, as a stoichiometric and nonpolar one whose ending the learned potential PET-MAD chose. Both its sides were relaxed in r²SCAN+rVV10 before its lowest atoms were held. For this record DFT relaxed all but the 24 held atoms of the slab's 108 (Ca₃₆F₇₂), in a periodic cell of 13.27 by 13.27 Å at 60° (1.52 nm²) that is 27.5 Å high.", "dft": "Plane-wave PAW DFT in our DFT code, with a cutoff of 570 eV (around which the plane waves fade out), the Γ point alone, Gaussian smearing of 0.02 eV and a dipole correction. Each gas is one molecule in a box, at the same cutoff. Structures were converged on r²SCAN+rVV10's own forces, to 0.03 eV/Å unless a doubt says otherwise, by our optimiser, in which a learned potential only chooses the next point. Each energy is then a single point with a search for lower electronic states, magnetic ones included. The values in HSE06-D3(BJ), rev-vdW-DF2, RPBE and ωB97M-V are such single points on r²SCAN+rVV10's structures, and not those methods' own minima or saddles. RPBE has no dispersion term, so can put a state that dispersion binds, as it does a large adsorbed molecule, far too high.", "search": "Each changed surface was searched with the potential PET-MAD-S 1.6, learned from r²SCAN without spin, with D3(BJ) added, in 144 to 480 relaxations from random starts, short hot dynamics, ligands placed anew and hops of anions. Only forms in which every ligand is whole and bonded to the reacting atom, and no other metal atom has moved by over 1.6 Å, were counted. Those counts include a deeper search, from new starts and with more moves of anions, for the surface without its Ca atom and 2 F. The vacancy was also searched without the limit on moves, which gained 0.1 eV at most. Molecules' shapes and spins were searched with the learned potential OrbMol-v2. DFT relaxed the lowest one or few of each, and its own lowest is given. A lower form may exist.", "crystal": "The bulk crystal is CaF₂ in the space group Fm-3m, relaxed in r²SCAN+rVV10, with a 7×7×7 mesh of k-points."}, "known_errors": ["This sort of step hasn't been checked against measurements on surfaces.", "A search with twice the effort and another seed led DFT to a form of one of the changed surfaces over 0.1 eV lower in 11 of 46 repeated cases (by up to 1.33 eV). Those repeats were made without any deeper search. On halides, slabs with 1.5 to 2.1 times the atoms changed 12 cases' energies by 0.076 eV on average (2.1% of their mean size), and by at most 0.22. VASP, on the same structures and where it found the same total moments, changed 26 cases' energies by 0.035 eV on average (1.3% of their mean size), and by at most 0.18. A finer k-mesh changed 24 cases' energies by 0.007 eV on average (0.2% of their mean size), and by at most 0.08.", "With two or more ligands on the atom, one search alone can miss a far lower form. ", "Molecules and crystals passed our check of the changes between like cases, against measured or tabulated enthalpies, which include the vibrations that these energies lack. r²SCAN+rVV10's mean errors, with their shares of the enthalpies' mean size, were 0.17 eV (5%) for 19 sublimations of halides, 0.10 eV (9%) for 13 gaseous dimers and adducts, 0.31 eV (33%) for 9 gas reactions that each exchange two to four F for Cl (half of it from InF₃ alone) and 0.33 eV (35%) for 4 reactions that form gaseous acetylacetonates. In the first two groups its values mostly lie above the enthalpies. On r²SCAN+rVV10's structures the four shares were 4, 8, 50 and 52% in HSE06-D3(BJ); 11, 10, 39 and 46% in rev-vdW-DF2; 43, 42, 41 and 53% in RPBE; 4, 5, 35 and 24% in ωB97M-V.", "Energies are electronic ones, extrapolated to no smearing, with no zero-point, thermal or entropy terms and no spin–orbit coupling. They hold for this slab and coverage, and the slab's size wasn't varied for this case.", "These are differences between minima. No barrier was calculated, nor any decomposition of the ligands, and each gas is the one written molecule, though some would condense or form larger ones."], "values": [{"quantity": "energy to take up the last ligand", "definition": "[the starting surface] + PMe₃ → [the surface with 1 PMe₃ on its Ca atom]", "eV": {"r²SCAN+rVV10": -0.6, "HSE06-D3(BJ)": -0.77, "rev-vdW-DF2": -0.54, "RPBE": -0.07, "ωB97M-V": -0.58}, "agreement": "The 4 methods with dispersion agree on the sign, and span 0.23 eV, or 38% of r²SCAN+rVV10's value. RPBE, without dispersion, has the same sign as r²SCAN+rVV10."}, {"quantity": "energy for the atom to leave with its ligands", "definition": "[the surface with 1 PMe₃ on its Ca atom] → [the surface without its Ca atom and 2 F] + CaF₂(PMe₃)", "eV": {"r²SCAN+rVV10": 6.27, "HSE06-D3(BJ)": 6.33, "rev-vdW-DF2": 5.67, "RPBE": 4.19, "ωB97M-V": 6.4}, "agreement": "The 4 methods with dispersion agree on the sign, and span 0.73 eV, or 12% of r²SCAN+rVV10's value. RPBE, without dispersion, has the same sign as r²SCAN+rVV10."}, {"quantity": "energy for the atom to leave as its plain halide", "definition": "[the starting surface] → [the surface without its Ca atom and 2 F] + CaF₂", "eV": {"r²SCAN+rVV10": 6.55, "HSE06-D3(BJ)": 6.46, "rev-vdW-DF2": 5.92, "RPBE": 4.75, "ωB97M-V": 6.66}, "agreement": "The 4 methods with dispersion agree on the sign, and span 0.74 eV, or 11% of r²SCAN+rVV10's value. RPBE, without dispersion, has the same sign as r²SCAN+rVV10."}, {"quantity": "energy of the whole removal from this site", "definition": "[the starting surface] + PMe₃ → [the surface without its Ca atom and 2 F] + CaF₂(PMe₃)", "eV": {"r²SCAN+rVV10": 5.67, "HSE06-D3(BJ)": 5.56, "rev-vdW-DF2": 5.13, "RPBE": 4.12, "ωB97M-V": 5.81}, "agreement": "The 4 methods with dispersion agree on the sign, and span 0.68 eV, or 12% of r²SCAN+rVV10's value. RPBE, without dispersion, has the same sign as r²SCAN+rVV10."}, {"quantity": "energy of the whole removal from the bulk crystal", "definition": "[one Ca atom's share of the bulk crystal] + PMe₃ → CaF₂(PMe₃)", "eV": {"r²SCAN+rVV10": 3.74, "HSE06-D3(BJ)": 3.67, "rev-vdW-DF2": 3.34, "RPBE": 2.57, "ωB97M-V": 3.76}, "agreement": "The 4 methods with dispersion agree on the sign, and span 0.42 eV, or 11% of r²SCAN+rVV10's value. RPBE, without dispersion, has the same sign as r²SCAN+rVV10."}], "states": {"about": "All of these are r²SCAN+rVV10's, unless a key names another method. An atom's number is its place in the cell, and a bonded neighbour is any atom within about 1.3 times the sum of the covalent radii. A slab's gap and edges are those of the whole thin slab at its k-points, surface states and underside included, so they aren't the material's own. Where a molecule has no bound empty level, its LUMO is a state of its box. The dipole is the whole cell's, and is positive where its positive end is on top. Numbers differ from state to state. Positions are those of the reacting atom, its ligands and their bonded neighbours, or of the atoms around a vacancy, with the vacuum along +z.", "each": [{"state": "the starting surface", "formula": "Ca₃₆F₇₂", "bonded_neighbours_Å": {"Ca16": "F64 2.33, F96 2.35, F65 2.35, F86 2.35, F84 2.35, F67 2.35, F87 2.35"}, "bonds_that_tie_it_to_the_surface_Å": {"Ca16": [2.33, 2.35, 2.35, 2.35, 2.35, 2.35, 2.35]}, "bader_charges_e": {"Ca16": 1.7}, "gap_eV": {"r²SCAN+rVV10": 7.54, "HSE06-D3(BJ)": 8.63}, "band_edges_from_the_vacuum_eV": {"r²SCAN+rVV10": {"highest_filled": -8.5, "lowest_empty": -0.96}, "HSE06-D3(BJ)": {"highest_filled": -9.56, "lowest_empty": -0.93}}, "dipole_e_Å": 0.03, "positions_Å": "Ca16 9.95 9.58 13.05; F64 9.95 9.58 10.71; F65 7.74 9.58 12.25; F67 11.06 7.66 12.26; F84 11.06 11.49 12.26; F86 8.85 7.66 13.84; F87 12.16 9.58 13.84; F96 8.85 11.49 13.85"}, {"state": "the surface with 1 PMe₃ on its Ca atom", "formula": "Ca₃₆PC₃H₉F₇₂", "other_starts_relaxed_by_dft_lie_higher_by_eV": [0.0, 0.15, 0.15], "bonded_neighbours_Å": {"Ca16": "F65 2.36, F84 2.36, F67 2.36, F64 2.40, F96 2.41, F86 2.42, F87 2.42, P109 2.99"}, "bonds_that_tie_it_to_the_surface_Å": {"Ca16": [2.36, 2.36, 2.36, 2.4, 2.41, 2.42, 2.42]}, "ligands'_bonds_to_metal_atoms_Å": ["PMe₃: P109–Ca16 2.99"], "rise_from_its_starting_place_Å": 0.08, "bader_charges_e": {"Ca16": 1.68, "P109": 1.65, "sum over the ligands": 0.06}, "gap_eV": {"r²SCAN+rVV10": 4.94, "HSE06-D3(BJ)": 5.45}, "band_edges_from_the_vacuum_eV": {"r²SCAN+rVV10": {"highest_filled": -5.62, "lowest_empty": -0.68}, "HSE06-D3(BJ)": {"highest_filled": -6.19, "lowest_empty": -0.73}}, "dipole_e_Å": 0.37, "positions_Å": "Ca16 9.95 9.58 13.12; F64 9.95 9.57 10.72; F65 7.75 9.58 12.28; F67 11.05 7.67 12.28; F84 11.05 11.48 12.28; F86 8.79 7.58 13.85; F87 12.26 9.57 13.85; F96 8.80 11.57 13.85; P109 9.95 9.57 16.11; C110 11.15 10.69 16.92; C111 8.39 10.03 16.95; C112 10.34 7.98 16.94; H113 10.95 11.72 16.59; H114 12.15 10.42 16.60; H115 11.09 10.65 18.01; H116 8.47 9.99 18.04; H117 7.59 9.36 16.63; H118 8.11 11.04 16.65; H119 10.34 8.06 18.03; H120 11.31 7.62 16.60; H121 9.59 7.24 16.64"}, {"state": "PMe₃", "formula": "PC₃H₉", "bader_charges_e": {"P1": 1.6}}, {"state": "the surface without its Ca atom and 2 F", "formula": "Ca₃₅F₇₀", "other_starts_relaxed_by_dft_lie_higher_by_eV": [0.26, 0.45], "bonded_neighbours_Å": {"F64": "Ca30 2.25, Ca35 2.25, Ca14 2.38", "F63": "Ca14 2.24, Ca31 2.25, Ca15 2.25", "F66": "Ca21 2.21, Ca23 2.29, Ca15 2.33", "F83": "Ca32 2.21, Ca33 2.29, Ca31 2.33", "F93": "Ca33 2.21, Ca23 2.21", "Ca23": "F93 2.21, F66 2.29, F84 2.37, F37 2.38, F44 2.39, F48 2.43, F86 2.49", "Ca33": "F93 2.21, F83 2.29, F85 2.37, F72 2.38, F44 2.39, F70 2.43, F92 2.49", "Ca35": "F71 2.22, F64 2.25, F74 2.26, F87 2.30, F78 2.31, F90 2.33"}, "gap_eV": {"r²SCAN+rVV10": 6.36, "HSE06-D3(BJ)": 7.39}, "dipole_e_Å": 0.2, "positions_Å": "Ca23 -0.04 7.70 13.10; Ca33 -0.04 11.45 13.10; Ca35 6.43 11.42 12.96; F63 9.95 9.58 10.56; F64 7.56 9.57 12.35; F66 -2.18 7.48 12.32; F83 -2.18 11.68 12.31; F93 -0.58 9.58 14.14"}, {"state": "CaF₂(PMe₃)", "formula": "CaPC₃H₉F₂", "other_starts_relaxed_by_dft_lie_higher_by_eV": [0.0], "bonded_neighbours_Å": {"Ca1": "F2 2.00, F3 2.03, P4 2.97"}, "bader_charges_e": {"Ca1": 1.61, "F2": -0.84, "F3": -0.83, "P4": 1.58}, "homo_lumo_gap_eV": {"r²SCAN+rVV10": 5.59, "HSE06-D3(BJ)": 5.92}, "positions_Å": "Ca1 7.93 6.73 10.54; F2 8.64 5.68 12.09; F3 7.04 6.36 8.76; P4 8.92 8.83 8.69; C5 10.04 10.28 8.72; C6 9.61 7.83 7.33; C7 7.42 9.51 7.90; H8 11.03 9.97 9.06; H9 10.13 10.73 7.73; H10 9.66 11.03 9.42; H11 8.92 7.00 7.15; H12 10.58 7.43 7.60; H13 9.72 8.42 6.42; H14 7.65 10.00 6.96; H15 6.73 8.68 7.73; H16 6.94 10.23 8.56"}, {"state": "CaF₂", "formula": "CaF₂", "bonded_neighbours_Å": {"Ca1": "F3 1.98, F2 1.98"}, "bader_charges_e": {"Ca1": 1.65, "F3": -0.82}}]}, "run_times": ["r²SCAN+rVV10 relaxation in our DFT code, with the learned potential PET-MAD choosing the steps, 11 runs (105 to 121 atoms): 29 to 198 s each on 16 vCPUs (AMD EPYC, Intel Xeon).", "r²SCAN+rVV10 single point in our DFT code, with a search for lower electronic states, 11 runs (105 to 121 atoms): 48 to 229 s each on 16 vCPUs (AMD EPYC, Intel Xeon).", "search for low forms with the learned potential PET-MAD and D3(BJ), 5 runs (105 to 121 atoms): 1,097 to 3,940 s each on 16 vCPUs (AMD EPYC, Intel Xeon).", "search for low forms with the learned potential PET-MAD and D3(BJ) (108 atoms): 2,636 s on 32 vCPUs (AMD EPYC).", "rev-vdW-DF2 single point in our DFT code, with a search for lower electronic states, 4 runs (105 to 121 atoms): 33 to 105 s each on 16 vCPUs (AMD EPYC, Intel Xeon).", "RPBE single point in our DFT code, with a search for lower electronic states, 4 runs (105 to 121 atoms): 28 to 129 s each on 16 vCPUs (AMD EPYC, Intel Xeon).", "HSE06-D3(BJ) single point in our DFT code, with a search for lower electronic states, 2 runs (108 to 121 atoms): 13 to 16 s each on one H100.", "ωB97M-V single point in our DFT code, with a search for lower electronic states, 3 runs (105 to 108 atoms): 31 to 35 s each on one H200.", "ωB97M-V single point in our DFT code, with a search for lower electronic states (121 atoms): 42 s on one H100.", "search for a molecule's low forms with the learned potential OrbMol-v2, 3 runs (3 to 16 atoms): 8 to 50 s each on 8 vCPUs (AMD EPYC).", "r²SCAN+rVV10 relaxation of a molecule in our DFT code, with the learned potential OrbMol-v2 choosing the steps, 4 runs (3 to 16 atoms): 17 to 128 s each on 16 vCPUs (AMD EPYC, Intel Xeon).", "r²SCAN+rVV10 single point of a molecule in our DFT code, with a search for lower electronic states, 4 runs (3 to 16 atoms): 32 to 98 s each on 8 vCPUs (AMD EPYC).", "rev-vdW-DF2 single point of a molecule in our DFT code, with a search for lower electronic states, 3 runs (3 to 16 atoms): 20 to 40 s each on 8 vCPUs (AMD EPYC).", "RPBE single point of a molecule in our DFT code, with a search for lower electronic states, 3 runs (3 to 16 atoms): 10 to 22 s each on 8 vCPUs (AMD EPYC).", "HSE06-D3(BJ) single point of a molecule in our DFT code, with a search for lower electronic states, 2 runs (3 to 13 atoms): 27 to 32 s each on 8 vCPUs (AMD EPYC).", "ωB97M-V single point of a molecule in our DFT code, with a search for lower electronic states, 2 runs (3 to 13 atoms): 57 to 83 s each on 8 vCPUs (AMD EPYC).", "HSE06-D3(BJ) single point in our DFT code, with a search for lower electronic states, 2 runs (105 atoms): 15 to 19 s each on one H200.", "HSE06-D3(BJ) single point of a molecule in our DFT code, with a search for lower electronic states (16 atoms): 14 s on one H100.", "ωB97M-V single point of a molecule in our DFT code, with a search for lower electronic states (16 atoms): 18 s on one H100.", "r²SCAN+rVV10 single point of the bulk crystal in our DFT code, with a search for lower electronic states (3 atoms): 4 s on 16 vCPUs (AMD EPYC).", "rev-vdW-DF2 single point of the bulk crystal in our DFT code, with a search for lower electronic states (3 atoms): 3 s on 16 vCPUs (AMD EPYC).", "RPBE single point of the bulk crystal in our DFT code, with a search for lower electronic states (3 atoms): 4 s on 16 vCPUs (AMD EPYC).", "HSE06-D3(BJ) single point of the bulk crystal in our DFT code, with a search for lower electronic states (3 atoms): 34 s on 16 vCPUs (AMD EPYC).", "ωB97M-V single point of the bulk crystal in our DFT code, with a search for lower electronic states (3 atoms): 17 s on one H200."]}